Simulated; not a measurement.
{"formula": "BaRuV2O8", "space_group": "C2/m", "property": "band gap", "method": {"name": "HSE06, without phonons or spin–orbit coupling", "program": "dft", "known_error": "In our one test on a magnet of a 4d or 5d metal HSE06's gap was about 2 eV wider than the measured one, and in 44 magnetic insulators of 3d metals it missed by 0.7 eV on average."}, "notes": ["The least direct gap is taken within one spin.", "HSE06's band edges were sought on its k-mesh, at points where the ground state's bands lie at or near their edges, and where its own levels pointed to a narrower gap. So a place that symmetry doesn't fix is usually taken from those bands, and is only rough.", "Coordinates of k are in the reciprocal axes of the conventional cell.", "The remaining notes are on the crystal's structure and ground state.", "r²SCAN can choose the wrong magnetic order, or give one to a crystal that really has none."], "caution": "Some of these results are doubtful; see the notes after them.", "structure": {"cell": {"a": 8.65, "b": 5.595, "c": 7.59, "beta": 93.69}, "sites": [["Ba", "2a", 0, 0, 0], ["Ru", "2c", 0, 0, 0.5], ["V", "4i", 0.3714, 0, 0.7048], ["O", "4i", 0.2252, 0, 0.5477], ["O", "4i", 0.3115, 0, 0.9077], ["O", "8j", -0.0152, 0.241, 0.6854]], "relaxed_in": "r²SCAN", "starting_structure": "a calculated one from the Open Quantum Materials Database"}, "values": {"band_gap_eV": 1.52, "gap_type": "indirect", "valence_top_at": "near k = (0.59, 0.2, −0.33)", "conduction_bottom_at": "Γ", "least_direct_gap_eV": 1.69, "least_direct_gap_at": "near k = (0.37, 0.23, −0.14)"}, "ground_state": {"method": "r²SCAN", "program": "dft", "energy_above_hull_meV_per_atom": 26, "band_gap_eV": 0.17, "magnetic_order": "ferromagnetic", "kind_of_order_is_decided_in_this_method": false}, "notes_on_the_results": {"notes": ["Both edges belong to the minority spin.", "HSE06 can hold up moments and open a false gap in a compound of a 4d or 5d metal that is really a metal, as many ruthenates and molybdates are.", "The remaining notes are on the crystal's structure and ground state.", "A distortion to a lower symmetry strains the crystal by up to 0.6% and shifts atoms by up to 0.04 Å, which is averaged out in the structure that is given.", "The ground state leaves out spin–orbit coupling, which is strong on Ru, and can change or remove the moments, and with them the order and any gap."]}, "run_times": {"this_property": ["HSE06 single point with band energies (12 atoms, 48 k-points, bands at 8 k-points, spin-polarised): 2.2 min on 16 vCPUs (Intel Xeon).", "PBEsol+U single point (12 atoms, 18 k-points, spin-polarised): 7 s on 4 vCPUs (Intel Xeon).", "PBEsol+U single point (12 atoms, 18 k-points, spin-polarised): 6 s on 16 vCPUs (Intel Xeon).", "PBEsol+U search for the lowest filling of the orbitals (12 atoms, 18 k-points, spin-polarised, light settings): 2.7 min on 4 vCPUs (Intel Xeon).", "HSE06 single point with band energies (12 atoms, 48 k-points, bands at 8 k-points, spin-polarised): 4.2 min on 16 vCPUs (Intel Xeon).", "Together these used 1.9 vCPU-hours."]}}